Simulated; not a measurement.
{"formula": "Hf4Zn2Al5", "space_group": "P2/m", "property": "electric field gradients and quadrupole couplings", "method": {"name": "r²SCAN", "program": "dft", "known_error": "In our tests on 74 crystals, 83 quadrupole couplings of various elements lay typically 10% from the measured ones, and within 25% four times in five, though small ones can be far off."}, "notes": ["The gradients are for atoms at rest. Vzz is the tensor's principal value of largest size. A coupling is the size of eQVzz/h, for the isotope's tabulated quadrupole moment Q (Stone, IAEA, INDC(NDS)-0833, 2021). A site's number counts its element's sites in the structure's order.", "Spin–orbit coupling is left out, which can move the gradients at and beside Hf. In our tests it moved some heavy elements' by next to nothing, and Bi's in Bi₂Se₃ by over half."], "caution": "Some of these results are doubtful; see the notes after them.", "structure": {"cell": {"a": 7.025, "b": 3.035, "c": 9.186, "beta": 94.57}, "sites": [["Hf", "2m", 0.2194, 0, 0.5548], ["Hf", "2m", 0.3379, 0, 0.112], ["Zn", "2n", 0.4421, 0.5, 0.3663], ["Al", "1b", 0, 0.5, 0], ["Al", "2n", 0.0708, 0.5, 0.295], ["Al", "2n", 0.3047, 0.5, 0.8334]], "relaxed_in": "r²SCAN", "starting_structure": "a calculated one from the Alexandria database"}, "values": {"sites": {"Hf1": {"Vzz_1e21_V_per_m2": -19.1, "asymmetry": 0.32, "isotope": "177Hf", "quadrupole_coupling_size_MHz": 1554, "highest_NQR_line_MHz": 329}, "Hf2": {"Vzz_1e21_V_per_m2": -13.3, "asymmetry": 0.32, "isotope": "177Hf", "quadrupole_coupling_size_MHz": 1087, "highest_NQR_line_MHz": 230}, "Zn": {"Vzz_1e21_V_per_m2": 2.58, "asymmetry": 0.55, "isotope": "67Zn", "quadrupole_coupling_size_MHz": 7.61, "highest_NQR_line_MHz": 2.17}, "Al1": {"Vzz_1e21_V_per_m2": -2.84, "asymmetry": 0.05, "Vzz_axis": "at 63° to its shortest bond (to Al)", "isotope": "27Al", "quadrupole_coupling_size_MHz": 10.1, "highest_NQR_line_MHz": 3.02}, "Al2": {"Vzz_1e21_V_per_m2": -1.79, "asymmetry": 0.52, "Vzz_axis": "at 66° to its shortest bond (to Zn)", "isotope": "27Al", "quadrupole_coupling_size_MHz": 6.36, "highest_NQR_line_MHz": 1.82}, "Al3": {"Vzz_1e21_V_per_m2": -1.76, "asymmetry": 0.52, "Vzz_axis": "at 62° to its shortest bond (to Zn)", "isotope": "27Al", "quadrupole_coupling_size_MHz": 6.24, "highest_NQR_line_MHz": 1.79}}}, "ground_state": {"method": "r²SCAN", "program": "dft", "energy_above_hull_meV_per_atom": 112, "magnetic_order": "none"}, "notes_on_the_results": {"notes": ["By Löwdin's projections, Al1's p orbital along the axis of Vzz holds 0.89 electrons, and the two across it 0.70 each on average; Al2's p orbital along the axis of Vzz holds 0.90 electrons, and the two across it 0.78 each on average; Al3's p orbital along the axis of Vzz holds 0.90 electrons, and the two across it 0.77 each on average. These counts move charge from anions to cations, so they compare only between sites with like neighbours, and to about 0.03 electron. In our tests an imbalance of under 0.2 electron followed the gradient poorly.", "At Hf1, Hf2 and Zn, a coarser mesh of k-points may change the gradient by up to a quarter, or by 0.04 × 10²¹ V/m² where it is small."]}, "run_times": {"this_property": ["r²SCAN single point with electric field gradients, 2 runs (11 atoms): 26 s (440 k-points) and 40 s (936 k-points) on 16 vCPUs (Intel Xeon).", "r²SCAN single point (11 atoms, 440 k-points): 13 s on 16 vCPUs (AMD EPYC).", "Together these used 21 vCPU-minutes."]}}